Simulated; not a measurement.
{"formula": "Ce3CdAlS7", "space_group": "P6_3", "property": "refractive index and optical absorption", "method": {"name": "r²SCAN by independent particles, moved to HSE06's gap, without excitons, local fields, phonons or spin–orbit coupling", "program": "dft", "known_error": "We have no test on magnets, and in our tests on 54 other crystals with direct gaps over 1.2 eV, it missed the refractive index measured below the gap by 3% on average."}, "notes": ["Spin–orbit coupling, which is left out, splits a partly filled f shell, and may change the gap and this spectrum markedly.", "The onsets share the error of HSE06's gap. We have no test on such magnets, and in our tests on 44 magnetic insulators of 3d metals HSE06 missed the measured gap by 0.7 eV on average.", "Coordinates of k are in the reciprocal axes of the conventional cell.", "The remaining notes are on the crystal's structure and ground state.", "r²SCAN leaves the 4f electron of trivalent Ce at the Fermi level, which can make an insulator a metal. A partly filled 4f shell has several states in r²SCAN, and a calculation can end in one that is up to 0.1 eV per atom above the lowest.", "r²SCAN can choose the wrong magnetic order, or give one to a crystal that really has none."], "caution": "Some of these results are doubtful; see the notes after them.", "structure": {"cell": {"a": 10.148, "c": 6.204}, "sites": [["Ce", "6c", 0.142, 0.3783, 0], ["Cd", "2a", 0, 0, 0.2911], ["Al", "2b", "1/3", "2/3", 0.421], ["S", "2b", "1/3", "2/3", 0.782], ["S", "6c", 0.0985, 0.2502, 0.556], ["S", "6c", 0.1018, 0.5809, 0.2712]], "relaxed_in": "r²SCAN", "starting_structure": "a calculated one from the Materials Project"}, "values": {"refractive_index_at_long_wavelengths": 2.28, "electronic_permittivity": 5.2, "refractive_index_at_589_nm": 2.35, "refractive_index_at_589_nm_by_polarisation": {"across c": 2.35, "along c": 2.34}, "birefringence_at_long_wavelengths": 0.006, "birefringence_at_589_nm": 0.006, "abbe_number": 26, "onset_of_direct_absorption_at_1_per_μm_eV": 3.41, "onset_above_band_gap_eV": 0.18, "onset_of_direct_absorption_at_10_per_μm_eV": 4.87, "direct_absorption_at_589_nm_per_μm": 0, "efficiency_of_an_ideal_solar_cell_0.5_μm_thick_by_direct_absorption_percent": 1.1}, "ground_state": {"method": "r²SCAN", "program": "dft", "energy_above_hull_meV_per_atom": 20, "magnetic_order": "ferromagnetic", "kind_of_order_is_decided_in_this_method": false}, "notes_on_the_results": {"notes": ["Every transition is moved up by 2.49 eV, which makes the least direct gap 3.38 eV, as in HSE06. The band gap in HSE06 is 3.23 eV, and without phonons nothing is absorbed between the two.", "The transition across r²SCAN's least direct gap, at a point near k = (0, 0, 0.15), is forbidden or nearly so: its Kane energy 2|p|²/m is under 0.01 eV. The first transition at that point whose mean Kane energy is 1 eV or more lies 2.85 eV higher.", "The polarisations' onsets lie close together: their spread, from where one reaches 1 per μm to where all do, is 0.01 eV.", "Up to 10 eV, the mean ε₂, smoothed, has peaks of 0.42 at 3.5 eV, 0.39 at 4.2 eV and 9.7 at 9.1 eV.", "The shift exceeds the gap that it corrects, so the strength of the absorption near the edge is uncertain. Where that absorption is strong, the index is uncertain too, even at long wavelengths. In a magnet one shift for all transitions is crude, and those within an ion's own shell, which colour many such crystals, are missing. r²SCAN misplaces the f levels of Ce, so the transitions from or to them are unreliable.", "The remaining notes are on the crystal's structure and ground state.", "The magnetic order is undecided, since the runs disagree on how the lowest states rank.", "Beside the open 4f shell of trivalent Ce, the gap in r²SCAN usually opens at the 4f levels, and one of this size was typically a third of HSE06's in our tests."]}, "run_times": {"this_property": ["HSE06 single point with band energies (24 atoms, 16 k-points, bands at 5 k-points, spin-polarised): 59 min on 16 vCPUs (AMD EPYC).", "r²SCAN single point with independent-particle optics, 2 runs (24 atoms, 96 k-points, spin-polarised): 12 min (1 k-point for the optics, 107 empty bands) and 76 min (175 empty bands) on 16 vCPUs (AMD EPYC).", "Together these used 39 vCPU-hours."]}}